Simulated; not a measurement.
{"formula": "Ba2CaRuO6", "space_group": "Fm-3m", "property": "magnetic ground state among collinear orders", "method": {"name": "r²SCAN", "program": "dft", "known_error": "On oxides and halides that come out as metals without a U in our tests, it told rightly whether a magnet has a net moment or is an antiferromagnet in 25 of 44, and gave moments to 32 of 38 that have no magnetic order. Its competing phases and elements may have used any of our builds. Put on one zero, their energies agreed within 0.13 meV per atom in nine of ten, but about one magnetic run in fifty ended in another state."}, "notes": ["The moments are spins alone, and a site's is that within a sphere whose radius is about 0.4 of its atom's shortest bond. That holds only a third to three quarters of a 4d or 5d ion's spin.", "The polarisation is averaged over about 0.1 eV.", "Without a U, r²SCAN can turn an insulating oxide or halide with moments into a metal.", "r²SCAN can give a metal moments that are too large, or that the real one lacks, and can choose the wrong order."], "caution": "Some of these results are doubtful; see the notes after them.", "structure": {"cell": {"a": 8.343}, "sites": [["Ba", "8c", 0.25, 0.25, 0.25], ["Ca", "4a", 0, 0, 0], ["Ru", "4b", 0.5, 0.5, 0.5], ["O", "24e", 0.2707, 0, 0]], "relaxed_in": "r²SCAN", "starting_structure": "a calculated one from the Open Quantum Materials Database"}, "values": {"magnetic_order": "ferromagnetic", "kind_of_order_is_decided_in_this_method": true, "net_moment_μB_per_formula_unit": 2.0, "magnetisation_T": 0.16, "site_moments_μB": {"Ru": 1.07, "O": 0.07}, "spin_polarisation_at_fermi_level_percent": 100, "whole_band_gap_of_the_insulating_spin_eV": 1.18, "list_of_orders": [{"order": "parallel spins", "energy_meV_per_magnetic_atom": 0}, {"order": "spins opposed in half of the Ru–Ru pairs at 5.90 Å", "energy_meV_per_magnetic_atom": 9.8}, {"order": "spins opposed in 1/3 of the Ru–Ru pairs at 5.90 Å", "energy_meV_per_magnetic_atom": 14.7}, {"order": "spins opposed in 2/3 of the Ru–Ru pairs at 5.90 Å", "energy_meV_per_magnetic_atom": 27}]}, "ground_state": {"method": "r²SCAN", "program": "dft", "energy_above_hull_meV_per_atom": 0}, "notes_on_the_results": {"notes": ["By their coarse meshes of k-points, the list's energies can be several meV off.", "The crystal's relaxation began in space group I4/m with 10 atoms in the primitive cell, and ended within 0.03 Å of the higher symmetry of space group Fm-3m.", "This is the lowest state found from seven collinear starts. The list's distances and energies, per Ru, are from rougher runs with fewer k-points, on the structure relaxed from parallel spins. With the two compared states relaxed and with the full k-points, the best other state lies 8.6 meV per Ru higher. The list leaves out the state without moments, which lies at +379.", "The Ru ions lie on a symmetry axis and, by a rough count from the net moment, may have their d level partly filled. Uniform strains that split it led to no clearly lower state, but no run started from a Jahn–Teller distortion that alternates from ion to ion. So r²SCAN could have missed a gap that needs such a distortion, or an order of the orbitals or charges.", "It is a half-metal, with its gap in the minority spin.", "The ground state leaves out spin–orbit coupling, which is strong on Ru, and can change or remove the moments, and with them the order and any gap."]}}